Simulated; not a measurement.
{"formula": "BaSrGa4O8", "space_group": "Imm2", "property": "spin–orbit splittings at the band edges", "method": {"name": "r²SCAN with spin–orbit coupling", "program": "dft", "known_error": "In our tests on 11 semiconductors with no atom heavier than tellurium, r²SCAN's split-off energies were typically 5% under the measured ones (in Carrier and Wei, arXiv:cond-mat/0403409), while its gaps are usually too narrow, and its spin splittings have had only one test against measurement (Sakano et al., arXiv:1205.3005)."}, "notes": ["The bands, and so the gap, were made self-consistent with spin–orbit coupling, with no atom moved.", "The remaining notes are on the crystal's structure and ground state.", "The gap in r²SCAN is typically 20 to 30% too narrow, by our tests."], "values": {"r²SCAN_gap_without_the_coupling_eV": 3.86, "r²SCAN_gap_with_the_coupling_eV": 3.86, "valence_top_at": "Γ", "conduction_bottom_at": "Γ", "valence_spin_splitting_meV": 0, "valence_spin_splitting_coefficient_α_eV_Å": "under 0.05", "conduction_spin_splitting_meV": 0, "conduction_spin_splitting_coefficient_α_eV_Å": "under 0.05"}, "structure": {"cell": {"a": 8.446, "b": 9.281, "c": 5.239}, "sites": [["Ba", "2a", 0, 0, 0], ["Sr", "2b", 0, 0.5, 0.4354], ["Ga", "8e", 0.2068, 0.3324, 0.9613], ["O", "4c", 0.2026, 0, 0.5822], ["O", "4d", 0, 0.3223, 0.0701], ["O", "8e", 0.2131, 0.3319, 0.6098]], "relaxed_in": "r²SCAN", "starting_structure": "a calculated one, made by putting other elements into a structure from the Materials Project or the Crystallography Open Database and relaxing it with the learned potential PET-OMat"}, "ground_state": {"method": "r²SCAN", "program": "dft", "energy_above_hull_meV_per_atom": 0, "magnetic_order": "none"}, "notes_on_the_results": {"notes": ["Without the coupling, neither edge is a threefold level that lies clear of the other bands, so no split-off energy is given.", "Spins at the valence edge: the band's two branches lie within 1 meV of each other. Near Γ they have no splitting that is linear in k, or one with a coefficient under 0.05 eV Å. The fit gives about 0.014, which is too small to be resolved here.", "Spins at the conduction edge: the band's two branches lie within 1 meV of each other. Near Γ they have no splitting that is linear in k, or one with a coefficient under 0.05 eV Å."]}, "run_times": {"this_property": ["r²SCAN+SOC single point with band energies (14 atoms, 45 k-points, with a search for the band edges over many further k-points): 46 s on 16 vCPUs (AMD EPYC)."]}}